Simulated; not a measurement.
{"formula": "CaCoC", "space_group": "P2_1/c", "property": "electric field gradients and quadrupole couplings", "method": {"name": "r²SCAN", "program": "dft", "known_error": "In our tests on 74 crystals, 83 quadrupole couplings of various elements lay typically 10% from the measured ones, and within 25% four times in five, though small ones can be far off."}, "notes": ["The gradients are for atoms at rest. Vzz is the tensor's principal value of largest size. A coupling is the size of eQVzz/h, for the isotope's tabulated quadrupole moment Q (Stone, IAEA, INDC(NDS)-0833, 2021).", "The remaining notes are on the crystal's structure and ground state.", "r²SCAN puts the magnetic metals Cr, Fe and Co too low in energy beside many of their compounds, so one that has been made can seem unstable, most of all where that element is among its competing phases."], "caution": "Some of these results are doubtful; see the notes after them.", "structure": {"cell": {"a": 5.255, "b": 6.181, "c": 6.284, "beta": 122.71}, "sites": [["Ca", "4e", 0.1461, 0.047, 0.3316], ["Co", "4e", 0.4586, 0.6278, 0.6125], ["C", "4e", 0.4478, 0.664, 0.3125]], "relaxed_in": "r²SCAN", "starting_structure": "a calculated one from the Open Quantum Materials Database"}, "values": {"sites": {"Ca": {"Vzz_1e21_V_per_m2": -1.71, "asymmetry": 0.36, "isotope": "43Ca", "quadrupole_coupling_size_MHz": 1.69, "highest_NQR_line_MHz": 0.357}, "Co": {"Vzz_1e21_V_per_m2": 5.16, "asymmetry": 0.96, "Vzz_axis": "at 85° to its shortest bond (to C)", "isotope": "59Co", "quadrupole_coupling_size_MHz": 52.4, "highest_NQR_line_MHz": 10.1}, "C": {"Vzz_1e21_V_per_m2": 3.14, "asymmetry": 0.78}}}, "ground_state": {"method": "r²SCAN", "program": "dft", "energy_above_hull_meV_per_atom": 34, "magnetic_order": "none"}, "notes_on_the_results": {"notes": ["By Löwdin's projections, Co's d orbitals hold 7.83 electrons, and dxy + dx²−y² − (dxz + dyz)/2 − dz² is −0.36, with z along the axis of Vzz. These counts move charge from anions to cations, so they compare only between sites with like neighbours, and to about 0.03 electron. A positive imbalance makes Vzz more positive, but uneven p orbitals, which aren't counted, often outweigh it.", "At Ca and C, a coarser mesh of k-points may change the gradient by up to a quarter, or by 0.04 × 10²¹ V/m² where it is small.", "Where the asymmetry is near 1, Vzz's sign and axis say little."]}, "run_times": {"this_property": ["r²SCAN single point with electric field gradients, 2 runs (12 atoms): 12 s (504 k-points) and 20 s (1,080 k-points) on 16 vCPUs (AMD EPYC).", "r²SCAN single point (12 atoms, 504 k-points): 16 s on 16 vCPUs (AMD EPYC).", "Together these used 13 vCPU-minutes."]}}